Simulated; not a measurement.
{"formula": "ZrPd2Ag", "space_group": "Pmmn", "property": "electric field gradients and quadrupole couplings", "method": {"name": "r²SCAN", "program": "our DFT code", "known_error": "In our tests on 74 crystals, 83 quadrupole couplings of various elements lay typically 10% from the measured ones, and within 25% four times in five, though small ones can be far off."}, "notes": ["The gradients are for atoms at rest. Vzz is the tensor's principal value of largest size. A coupling is the size of eQVzz/h, for the isotope's tabulated quadrupole moment Q (Stone, IAEA, INDC(NDS)-0833, 2021).", "The gradient at Pd is what is left of large parts that cancel. In our repeats of gradients over 0.3 × 10²¹ V/m² that passed our other checks, our DFT code's and VASP's sizes differed by over a quarter at 3 of 36 sites of Pd and 12 of 55 of Pt."], "caution": "Some of these results are doubtful; see the notes after them.", "structure": {"origin_choice": 2, "cell": {"a": 4.732, "b": 5.759, "c": 4.92}, "sites": [["Zr", "2a", 0.25, 0.25, 0.1729], ["Pd", "4e", 0.25, 0.5002, 0.6783], ["Ag", "2b", 0.25, 0.75, 0.1878]], "relaxed_in": "r²SCAN", "starting_structure": "a calculated one from the Alexandria database"}, "values": {"sites": {"Zr": {"Vzz_1e21_V_per_m2": 4.53, "asymmetry": 0.05, "isotope": "91Zr", "quadrupole_coupling_size_MHz": 19.3, "highest_NQR_line_MHz": 5.79}, "Pd": {"Vzz_1e21_V_per_m2": -1.84, "asymmetry": 0.24, "Vzz_axis": "towards a neighbouring Pd", "isotope": "105Pd", "quadrupole_coupling_size_MHz": 29.4, "highest_NQR_line_MHz": 8.73}, "Ag": {"Vzz_1e21_V_per_m2": 10.5, "asymmetry": 0.26}}}, "ground_state": {"method": "r²SCAN", "program": "our DFT code", "energy_above_hull_meV_per_atom": 42, "magnetic_order": "none"}, "notes_on_the_results": {"notes": ["By Löwdin's projections, Pd's d orbitals hold 9.31 electrons, and dxy + dx²−y² − (dxz + dyz)/2 − dz² is +0.02, with z along the axis of Vzz. These counts move charge from anions to cations, so they compare only between sites with like neighbours, and to about 0.03 electron. A positive imbalance makes Vzz more positive, but uneven p orbitals, which aren't counted, often outweigh it.", "At Zr and Ag, a coarser mesh of k-points may change the gradient by up to a quarter, or by 0.04 × 10²¹ V/m² where it is small."]}, "run_times": {"this_property": ["Our DFT code, r²SCAN single point with electric field gradients, 2 runs (8 atoms): 10 s (1,386 k-points) and 28 s (2,880 k-points) on 16 vCPUs (AMD EPYC).", "Our DFT code, r²SCAN single point (8 atoms, 672 k-points): 41 s on 4 vCPUs (AMD EPYC).", "Together these used 13 vCPU-minutes."]}}